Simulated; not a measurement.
{"formula": "Pd17Se15", "space_group": "Pm-3m", "property": "lattice thermal conductivity", "of": {"temperature_K": 600}, "method": {"name": "the phonons' Boltzmann equation with three-phonon, four-phonon and isotope scattering but none by electrons, and wave-like tunnelling between branches, on forces from r²SCAN", "program": "The DFT code, phono3py 4.13 and FourPhonon 1.3, with our own scripts for the force constants", "known_error": "In our test on six metals, against the lattice's part in published calculations that have the electrons' scattering, three came within 15% and three were about 2 to 4 times too high, and four carbides and nitrides that we checked for their high values were 4 to 9 times too high."}, "notes": ["The conductivity is a mean over directions, for the perfect lattice as it is at 0 K, whether or not that survives to this temperature.", "The force constants were fitted to the forces in 22 randomly displaced supercells, without the long-range forces of Born charges, which need a gap.", "In r²SCAN the crystal has no gap, or one of under 0.1 eV. Heat that electrons carry, which is most of a good metal's, is left out, and so is their scattering of phonons. In our test, InAs, InSb and black phosphorus, whose calculated gaps are under 0.1 eV, came within 13% of their measured conductivities. Cu, TiC and θ-TaN came within 15% of the lattice's part in published calculations that have that scattering, but W was 4 times as high. Al was about 2 to 3.5 times as high as published even without it. TiN, HfN, TaC and NbC, which were checked for their high values, were 4 to 9 times as high as published lattice parts.", "The strongest bonds set the cubic forces' share, which says little of a loosely held atom.", "The carriers' medians are weighted by the heat that each mode carries, and that of the free path needn't be the product of the other two. These medians follow whichever modes still carry the heat, so more scattering can raise them.", "Branches are counted from the lowest at each wavevector.", "The phonons' mesh has 125 wavevectors, and a listed mode's share of the heat is that of all its equivalent wavevectors together. The modes nearest Γ also stand for the longer waves that the mesh misses, so their shares, and those of the lowest frequencies, depend on the mesh. The four-phonon rates are sampled at random, so the lifetime and share of a mode that is scattered mostly that way can be far off.", "Tunnelling between branches is in the conductivity, and is left out of the shares of the heat and of the medians.", "An element's sites are numbered in the order in which the structure lists them.", "The heat capacity and the diffusivity too are the vibrations' alone.", "The supercells' electrons are smeared by 0.2 eV, which weakens any anomaly that comes from the Fermi surface.", "Wavevectors q are in the reciprocal axes of the conventional cell."], "caution": "Some of these results are doubtful; see the notes after them.", "values": {"conductivity_W_per_m_K": 0.86, "isotopically_pure_conductivity_W_per_m_K": 0.87, "conductivity_in_100_nm_grains_W_per_m_K": 0.74, "frequency_below_which_heat_is_carried_in_100_nm_grains_cm-1": {"50%": 29, "90%": 111}, "percent_of_heat_by_the_lowest_three_branches_in_100_nm_grains": 66, "lattice_thermal_diffusivity_mm2_per_s": 0.4, "isochoric_heat_capacity_MJ_per_m3_K": 2.14, "heat_carriers": {"median_free_path_nm": 21, "median_speed_km_per_s": 1.8, "median_lifetime_ps": 9.4, "percent_of_heat_capacity_that_carries_half_the_heat": 0.24}, "frequency_below_which_heat_is_carried_cm-1": {"50%": 26, "90%": 93}, "percent_of_heat_by_frequency_cm-1": {"0 to 20": 33, "20 to 40": 42, "40 to 60": 9, "60 to 80": 4, "80 to 100": 3, "100 to 120": 3, "120 to 140": 2, "over 140": 4}, "percent_of_heat_by_branch": {"1": 24, "2": 26, "3": 23, "4": 1, "5": 3, "6": 1, "7 to 192": 21}, "modes_that_carry_the_most_heat": [{"branch": 3, "at": "q = (1/5, 0, 0)", "equivalent_wavevectors": 6, "frequency_cm-1": 26, "speed_km_per_s": 4.0, "lifetime_ps": 15, "percent_of_heat": 14.0}, {"branch": 2, "at": "q = (1/5, 0, 0)", "equivalent_wavevectors": 6, "frequency_cm-1": 13, "speed_km_per_s": 2.1, "lifetime_ps": 35, "percent_of_heat": 9.0}, {"branch": 1, "at": "q = (1/5, 0, 0)", "equivalent_wavevectors": 6, "frequency_cm-1": 13, "speed_km_per_s": 2.1, "lifetime_ps": 35, "percent_of_heat": 9.0}, {"branch": 2, "at": "q = (1/5, 1/5, 0)", "equivalent_wavevectors": 12, "frequency_cm-1": 19, "speed_km_per_s": 2.1, "lifetime_ps": 18, "percent_of_heat": 8.1}, {"branch": 3, "at": "q = (1/5, 1/5, 0)", "equivalent_wavevectors": 12, "frequency_cm-1": 37, "speed_km_per_s": 3.5, "lifetime_ps": 6.1, "percent_of_heat": 7.4}, {"branch": 1, "at": "q = (1/5, 1/5, 0)", "equivalent_wavevectors": 12, "frequency_cm-1": 17, "speed_km_per_s": 1.8, "lifetime_ps": 19, "percent_of_heat": 6.5}, {"branch": 1, "at": "q = (2/5, 1/5, 0)", "equivalent_wavevectors": 24, "frequency_cm-1": 26, "speed_km_per_s": 1.5, "lifetime_ps": 7.4, "percent_of_heat": 2.8}, {"branch": 2, "at": "q = (2/5, 1/5, 1/5)", "equivalent_wavevectors": 24, "frequency_cm-1": 29, "speed_km_per_s": 1.6, "lifetime_ps": 6.4, "percent_of_heat": 2.6}], "heat_capacity_weighted_anharmonic_linewidth_percent_of_frequency": 5.1, "that_linewidth_without_four_phonon_scattering_percent": 3.1, "cubic_forces_at_classical_thermal_displacements_percent_of_harmonic": 29, "four_phonon_percent_of_heat_carrying_phonons_scattering": 21, "tunnelling_percent_of_conductivity": 42}, "structure": {"cell": {"a": 10.695}, "sites": [["Pd", "1a", 0, 0, 0], ["Pd", "3c", 0, 0.5, 0.5], ["Pd", "6f", 0.2598, 0.5, 0.5], ["Pd", "24m", 0.1486, 0.1486, 0.3499], ["Se", "6e", 0.2414, 0, 0], ["Se", "12i", 0, 0.3306, 0.3306], ["Se", "12j", 0.5, 0.2699, 0.2699]], "relaxed_in": "r²SCAN", "starting_structure": "a measured one from the Crystallography Open Database"}, "ground_state": {"method": "r²SCAN", "program": "dft", "energy_above_hull_meV_per_atom": 0, "magnetic_order": "none"}, "notes_on_the_results": {"notes": ["Its phonons live so long that scattering by electrons, which is left out, may well dominate. So the conductivity may be several times too high, and fall too fast with temperature.", "The conductivity would be 19% higher without four-phonon scattering, and unchanged in the relaxation-time approximation.", "Our own correction for the longest sound waves, which phono3py's mesh samples poorly, gives 13% of the conductivity.", "The grains' walls are taken to scatter every phonon. The conductivity in grains includes 0.36 W/(m K) of tunnelling, which was calculated again with the walls' scattering added to the modes' widths.", "Tunnelling isn't calculated again for the mean values without four-phonon scattering and with one isotope of each element, but is held at 0.36 W/(m K).", "By the fitted force constants, the lowest optical mode at Γ is 48 cm⁻¹, with 79% of its kinetic energy on Pd (76% on Pd4) and 21% on Se (14% on Se1); and the lowest mode of the waves that double the cell, at X, is 29 cm⁻¹, moving the atoms mostly across the wavevector, with 63% of its kinetic energy on Pd (51% on Pd4) and 37% on Se (14% on Se3 and 12% on Se1). Under 40 cm⁻¹ the fit can be off by tens of cm⁻¹, and can hide a weak instability. A mode can be low because its atoms are heavy, so these shares needn't show which atom is held most loosely.", "At 600 K its phonons are strongly damped. Heat then also shifts their frequencies, which is left out, and can change the value by a third or more.", "A separate calculation of its harmonic spectrum, by frozen waves, found no imaginary mode at its own wavevectors."]}, "run_times": {"this_property": ["Drawing of randomly displaced supercells: 5 s on 4 vCPUs (Intel Xeon).", "r²SCAN single point, 24 runs: from 3.3 min (192 atoms, 6 k-points) to 9.9 min (320 atoms, 3 k-points) on 16 vCPUs (AMD EPYC), summing to 2.6 h.", "r²SCAN single point, 2 runs (320 atoms, 12 k-points): 9.4 to 9.8 min each on 32 vCPUs (Intel Xeon).", "phono3py and FourPhonon, phonon Boltzmann transport with three-phonon scattering and randomly sampled four-phonon processes, after a fit of force constants to given forces (64 atoms, 125 three-phonon q-points): 5.9 min on 16 vCPUs (AMD EPYC).", "Together these used 53 vCPU-hours."]}}